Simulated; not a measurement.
{"formula": "Ag2SnTe3", "space_group": "Cc", "property": "relaxed structure and formation energy", "method": {"name": "r²SCAN+rVV10", "program": "dft", "known_error": "On compounds with a large volume per atom in our tests, it missed measured formation enthalpies by 0.06 eV per atom and volumes by 1.7% on average. Its competing phases and elements may have used any of our builds. Put on one zero, their energies agreed within 0.13 meV per atom in nine of ten, but about one magnetic run in fifty ended in another state."}, "notes": ["A learned potential took the relaxation's first steps, and DFT finished it. No distortion of lower symmetry was looked for, except any that an order of spins or orbitals brings, so the crystal may be unstable against one.", "The hull is built from a list of measured and predicted phases of these elements, in the same method. Most of those were relaxed by a learned potential and then loosely by DFT, which in a few left the potential's cell as it was.", "In our tests the cohesive energies of 22 transition metals missed by 0.4 eV per atom on average, and a compound carries its elements' errors in proportion.", "A label such as Ag1 counts that element's sites, in the structure's order.", "The formation energy is relative to fcc Ag, grey Sn and trigonal Te.", "r²SCAN+rVV10 puts Cu's and Ag's filled d levels too high, so such a compound's gap is typically 0.6 to 1.1 eV too narrow, and can close."], "caution": "Some of these results are doubtful; see the notes after them.", "values": {"formation_energy_eV_per_atom": -0.12, "energy_above_hull_meV_per_atom": 39, "cohesive_energy_eV_per_atom": 3.01, "band_gap_eV": 0.1, "gap_is_direct": false, "least_direct_gap_eV": 0.15, "density_g_per_cm3": 6.05, "volume_Å3_per_atom": 32.82, "magnetic_order": "none", "formation_energy_with_spin_orbit_eV_per_atom": -0.116, "band_gap_with_spin_orbit_eV": 0.0, "states_at_fermi_level_with_spin_orbit_per_eV_per_atom": 0.006, "dimensions_of_bonding": 3, "is_polar": true, "nearest_neighbours_Å": {"Ag–Te": 2.74, "Sn–Te": 2.74}, "neighbours": {"Ag1": "4 Te (2 at 2.74, 1 at 2.76 and 1 at 2.87 Å) [AgTe₄ tetrahedron, angles 100 to 118°]", "Ag2": "4 Te at 2.75 to 2.78 Å [AgTe₄ tetrahedron, angles 103 to 115°]", "Sn": "4 Te (2 at 2.74, 1 at 2.84 and 1 at 2.86 Å) [SnTe₄ tetrahedron, angles 104 to 114°]", "Te1": "2 Ag at 2.77 and 2.87 Å and 2 Sn at 2.84 and 2.86 Å", "Te2": "3 Ag (1 at 2.74, 1 at 2.75 and 1 at 2.76 Å) and 1 Sn at 2.74 Å", "Te3": "1 Sn at 2.74 Å and 3 Ag (1 at 2.74, 1 at 2.76 and 1 at 2.78 Å)"}, "lowest_mixture_of_other_formulas": [{"formula": "AgSnTe2", "space_group": "R-3m", "share_of_atoms": 0.667, "formation_energy_eV_per_atom": -0.208, "structure_is_by_analogy": true}, {"formula": "Ag2Te", "space_group": "P2_1/c", "share_of_atoms": 0.25, "formation_energy_eV_per_atom": -0.081, "structure_is_from": "the Materials Project"}, {"formula": "Te", "share_of_atoms": 0.083}], "energy_above_that_mixture_meV_per_atom": 39}, "measured": ["Measured on Ag2SnTe3 (phase not stated): band gap 0.08 eV (electrical)."], "structure": {"cell": {"a": 7.773, "b": 13.669, "c": 7.814, "beta": 108.41}, "sites": [["Ag", "4a", 0, 0.0878, 0], ["Ag", "4a", 0.0363, 0.2592, 0.5285], ["Sn", "4a", 0.0391, 0.414, 0.034], ["Te", "4a", 0.3881, 0.0813, 0.1495], ["Te", "4a", 0.4082, 0.249, 0.6565], ["Te", "4a", 0.4105, 0.4144, 0.131]], "relaxed_in": "r²SCAN+rVV10", "before_relaxation": {"source": "a calculated one from the Open Quantum Materials Database", "space_group": "Cc", "cell": {"a": 7.833, "b": 13.811, "c": 7.889, "beta": 108.23}, "sites": [["Ag", "4a", 0, 0.0852, 0], ["Ag", "4a", 0.0385, 0.2632, 0.5303], ["Sn", "4a", 0.0418, 0.4117, 0.0378], ["Te", "4a", 0.3894, 0.079, 0.1534], ["Te", "4a", 0.4105, 0.252, 0.6597], ["Te", "4a", 0.4145, 0.4116, 0.1323]]}}, "notes_on_the_results": {"notes": ["The values with spin–orbit coupling rest on a further run, with no atom moved. All the others leave it out. The states at the Fermi level that it has with the coupling are averaged over about 0.1 eV, and the mesh of k-points doesn't resolve so few.", "With a gap as narrow as this crystal's, r²SCAN+rVV10 can put the wrong valley lowest, as it does in Ge.", "Through its 4 Te, each Ag shares corners with 7 Ag (Ag–Te–Ag 101 to 118°) and 5 Sn. Through its 4 Te, Sn shares corners with 10 Ag and 2 Sn (Sn–Te–Sn 106°).", "Another structure of this formula, one built by analogy in space group Imm2, lies 3 meV per atom above the crystal, which counts as a tie, and has nearly the same volume.", "No moments survive from a start with parallel spins.", "The band gap is indirect, from a point near k = (0.09, 0, −0.01) to Γ. At their nearest, the two edges' k-points lie 0.07 Å⁻¹ apart. The least direct gap lies at a point near k = (0, 0.04, 0). Here k is in the reciprocal axes of the conventional cell.", "With spin–orbit coupling any gap is at most 0.05 eV."]}, "run_times": {"relaxation_and_ground_state": ["The learned potential PET-MAD, first guess at the structure, which DFT may not use (12 atoms): 15 s on 4 vCPUs (AMD EPYC).", "r²SCAN+rVV10 single point, 4 runs (12 atoms): from 17 s (36 k-points, light settings) to 37 s (3×3×3 k-mesh, spin-polarised) on 4 vCPUs (AMD EPYC), summing to 1.8 min.", "r²SCAN+rVV10 single point, 2 runs (12 atoms): 17 s (96 k-points) and 19 s (128 k-points) on 16 vCPUs (AMD EPYC).", "r²SCAN+rVV10 relaxation (12 atoms, 60 k-points, 7 steps): 35 s on 16 vCPUs (AMD EPYC).", "r²SCAN+rVV10 single point with band energies, 4 runs (12 atoms, 4×4×4 k-mesh): from 14 s (bands at 20 k-points) to 26 s (bands at 94 k-points) on 16 vCPUs (AMD EPYC), summing to 74 s.", "r²SCAN+rVV10+SOC single point with band energies (12 atoms, 36 k-points, bands at 11 k-points): 71 s on 16 vCPUs (AMD EPYC).", "r²SCAN+rVV10+SOC single point with density of states (12 atoms, 60 k-points, 480-point k-mesh for the density of states): 7.5 min on 16 vCPUs (AMD EPYC).", "Together these used 3.1 vCPU-hours."]}}